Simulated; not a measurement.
{"what": "The passage of one Nb atom through monolayer 1H-MoSe₂ with a vacancy of one Mo and all its six Se neighbours.", "series": ["Metals through monolayer 1H-MoSe₂ with a vacancy of one Mo and all its six Se neighbours (the metal changes)", "Nb through openings in monolayer 1H-MoSe₂ (the opening changes)"], "method": "Plane-wave PAW DFT in our DFT code, with a smooth cutoff about 450 eV, Gaussian smearing of 0.01 eV, a dipole correction and a search for lower electronic states at each minimum and top. Structures, and every value that names no other method, are from r²SCAN+rVV10 on Γ alone, at its own lattice constant. The values of HSE06+rVV10, rev-vdW-DF2, RPBE are single points at those structures, and not their own minima or saddles. HSE06's rVV10 has our DFT code's own fitted damping. RPBE has no dispersion. Each value under energies includes the change that r²SCAN+rVV10 gave on a Γ-centred 3×3 k-mesh. The periodic cell is neutral, with one guest, and the sheet free-standing, with no substrate, metal film or field. Energies are static, with no zero-point or thermal terms, and with collinear spin and no spin–orbit coupling.", "search": "The learned potential PET-MAD-S 1.6 proposed the structures: it dropped the atom on up to ten spots of each face (or of one, where they're alike) and put it at 16 random places in the sheet, all within 3.9 Å of the defect's middle. The minima and tops given here were then relaxed in r²SCAN+rVV10, with every atom free and the cell fixed, the tops by a climbing elastic band. The atom was also dropped into the widest channel in r²SCAN+rVV10 itself. The path is the lowest over all those hops, which may be joined through copies by symmetry. Hops that looked far lower than the highest weren't climbed. No path was tried on which the atom stays behind in place of one of the sheet's, so a lower route may exist. The landings and the path were chosen on the coarser k-mesh. In choosing the deepest minimum, one more within 0.15 eV of the lowest was also compared on the finer one.", "lab_check": "The barriers are unchecked, as we found no measured one for a metal's passage through a known opening. Against related measurements, mostly on supported sheets or bulk crystals, r²SCAN+rVV10 missed two of our marks. Taking a top under the free atom's energy plus 0.3 eV as passable, it gave 4 of 5 reported outcomes (3 of them inferred with DFT's help), but not the only one that was blocked, Au at bilayer silica. For K on graphene it gave a binding 46% (0.46 eV) stronger, and a height just over 7% lower, than those on graphite, against marks of 25% and 7%. It met our marks on 6 bond lengths in graphene's holes (1.2% off on average; 4 are EXAFS fits of N-doped carbon powders) and on adatoms' sites and magnetism (5 of 6 right, but not Co's site).", "known_errors": "The search can miss a lower path or minimum. A second one, with other random starts and twice the effort, moved 5 of 58 random cases' barriers by over 0.1 eV: one down by 0.4 eV (53%), and four up by 8 to 14%. Another learned potential led DFT to a barrier over 0.1 eV lower in 2 of 27 (by 4 to 5%), and to such a deeper minimum in 1 of 28 (by 7% of its binding). Cells about twice as large moved 10 barriers by 0.05 eV on average (1.5% of their mean, but 45% of the smallest), and their binding energies by up to 7%, though the cases that depend most on the k-mesh weren't among them. In 4 cases VASP, on the same structures, differed by up to 0.02 eV in the barrier (at most 8%) and up to 0.13 eV in the binding energy (29% of that one).", "definitions": "A minimum counts if the guest has pulled none of the sheet's atoms from its place and lies within 4.7 Å of the defect's axis, or else only where no other was found. A landing is the lowest such one that an atom dropped from that side relaxed into, which can lie within the sheet, or at which the proposed paths stopped at over 2.2 Å from the middle on that side, if the way from there has the same top. A barrier is the path's top over that landing, so it leaves out the energy to get away again afterwards. The binding energy is the free atom's and the empty sheet's, less that of the deepest minimum that counts, which needn't lie on the path. A height is over the sheet's middle plane, as that lies about the atom. The solid metal is bcc Nb.", "empty_sheet": {"cell": "Mo26Se48", "unstrained_lattice_constant_A": 3.304, "faces_are_alike": true, "widest_straight_channel_radius_to_the_nuclei_A": 3.23, "cell_moment_muB": {"r²SCAN+rVV10": 4.0, "HSE06+rVV10": 4.0, "rev-vdW-DF2": 0.01, "RPBE": 4.0}, "highest_filled_and_lowest_empty_level_from_the_upper_vacuum_eV": {"r²SCAN+rVV10": [-5.34, -5.01], "HSE06+rVV10": [-5.64, -4.82]}, "about": "This is the lowest form that was found from starts near the plain cut. One whose atoms have hopped to other sites could be lower.", "largest_move_as_the_opening_relaxed_A": 0.41}, "free_atom_moment_muB": {"r²SCAN+rVV10": 5.0, "HSE06+rVV10": 5.0, "rev-vdW-DF2": 5.0, "RPBE": 5.0}, "outcome": "In r²SCAN+rVV10 the opening holds the atom 5.6 eV more tightly than the perfect sheet does, not counting the sheet's own gain, so getting away costs more than passing.", "energies": {"barrier_from_above_eV": {"r²SCAN+rVV10": 0.79, "HSE06+rVV10": 0.75, "rev-vdW-DF2": 0.62, "RPBE": 0.78}, "top_over_the_free_atom_eV": {"r²SCAN+rVV10": -7.58, "HSE06+rVV10": -7.13, "rev-vdW-DF2": -8.28, "RPBE": -7.5}, "top_over_the_solid_metal_eV": {"r²SCAN+rVV10": -0.82}, "deepest_minimum_over_an_adatom_on_the_perfect_sheet_eV": {"HSE06+rVV10": -5.6, "rev-vdW-DF2": -6.44, "RPBE": -6.58}, "top_over_an_adatom_on_the_perfect_sheet_eV": {"r²SCAN+rVV10": -5.38, "HSE06+rVV10": -4.86, "rev-vdW-DF2": -5.82, "RPBE": -5.8}}, "rates": {"about": "log₁₀ of the passages a second of an atom at the upper landing, by Arrhenius's law with an assumed, and not calculated, attempt frequency of 10¹³ per second. It leaves out getting away on the far side, and the atom's leaving by easier ways.", "at_100_C": {"r²SCAN+rVV10": 2.3, "HSE06+rVV10": 2.9, "rev-vdW-DF2": 4.6, "RPBE": 2.5, "spread_in_decades": 2.3}, "at_400_C": {"r²SCAN+rVV10": 7.1, "HSE06+rVV10": 7.4, "rev-vdW-DF2": 8.4, "RPBE": 7.2, "spread_in_decades": 1.3}}, "landing_from_above": {"height_A": 0.61, "nearest_neighbours_A": {"Se": [2.61, 2.62, 2.62], "Mo": [2.98, 2.98, 2.98, 2.98, 2.99, 2.99]}, "guest_hirshfeld_moment_muB": 0.03, "guest_bader_charge_e": 1.22, "sheet_bonds_opened": ["Mo–Se from 2.65 to 3.95 Å", "Mo–Se from 2.65 to 3.95 Å", "Mo–Se from 2.65 to 3.95 Å"], "largest_move_of_a_sheet_atom_A": 1.21, "cell_moment_muB": {"r²SCAN+rVV10": 1.0, "HSE06+rVV10": 1.0, "rev-vdW-DF2": 1.0, "RPBE": 1.0}, "highest_filled_and_lowest_empty_level_from_the_upper_vacuum_eV": {"r²SCAN+rVV10": [-5.36, -5.25], "HSE06+rVV10": [-5.63, -5.19]}}, "top_of_the_path": {"height_A": 0.0, "nearest_neighbours_A": {"Se": [2.5], "Mo": [2.85, 2.91, 2.92, 2.95, 3.13, 3.22]}, "guest_hirshfeld_moment_muB": 0.05, "guest_bader_charge_e": 0.92, "sheet_bonds_opened": ["Mo–Se from 2.65 to 4.45 Å"], "largest_move_of_a_sheet_atom_A": 1.83, "cell_moment_muB": {"r²SCAN+rVV10": 1.0, "HSE06+rVV10": 1.0, "rev-vdW-DF2": 1.0, "RPBE": 1.0}, "highest_filled_and_lowest_empty_level_from_the_upper_vacuum_eV": {"r²SCAN+rVV10": [-5.48, -5.21], "HSE06+rVV10": [-5.78, -5.17]}, "energy_of_bending_the_sheet_alone_eV": 1.24}, "path": {"about": "From above to below, in r²SCAN+rVV10, without the finer mesh. Energies count from the landing from above, and the images' include the smearing's entropy.", "steps": [{"minimum_eV": 0.0, "height_A": 0.61, "nearest_neighbours_A": {"Se": [2.61, 2.62, 2.62], "Mo": [2.98, 2.98, 2.98, 2.98, 2.99, 2.99]}}, {"hop": "climbed", "top_eV": 0.86, "images_height_A": [0.61, 0.27, -0.12, 0.0, -0.59, -0.61], "images_eV": [0.0, 0.68, 0.16, 0.86, 0.48, 0.0], "images_cell_moment_muB": [1.0, 1.0, 1.0, 1.0, 1.0, 1.0], "its_dips_relaxed": [{"minimum_eV": 0.09, "height_A": -0.0, "nearest_neighbours_A": {"Se": [2.52, 2.52], "Mo": [2.78, 2.78, 2.96, 2.96, 3.31, 3.31]}}]}, {"minimum_eV": 0.0, "height_A": -0.61, "nearest_neighbours_A": {"Se": [2.61, 2.62, 2.62], "Mo": [2.98, 2.98, 2.98, 2.98, 2.99, 2.99]}}], "crosses_this_far_from_the_axis_A": 0.0, "higher_paths_tops_eV": [1.25]}, "structures": {"about": "Cartesian positions in Å, from r²SCAN+rVV10, of the guest and of 24 of the sheet's atoms about its way.", "cell": [[14.866, 8.583, 0.0], [-14.866, 8.583, 0.0], [0.0, 0.0, 17.0]], "empty": ["Mo 3.23 -0.29 0.00", "Se 4.89 -0.98 1.68", "Se 4.89 -0.98 -1.68", "Se -2.96 1.71 1.56", "Se -2.96 1.71 -1.56", "Mo -1.33 2.95 0.00", "Se -1.60 4.72 1.68", "Se -1.60 4.72 -1.68", "Mo 1.36 2.97 0.00", "Se 2.98 1.72 1.58", "Se 2.98 1.72 -1.58", "Se 1.60 4.74 1.69", "Se 1.60 4.74 -1.69", "Mo -1.89 -2.66 0.00", "Se 0.00 -3.44 1.58", "Se 0.00 -3.44 -1.58", "Mo 1.86 -2.65 0.00", "Se 3.29 -3.75 1.69", "Se 3.29 -3.75 -1.68", "Se -3.30 -3.76 1.69", "Se -3.30 -3.76 -1.69", "Se -4.89 -0.98 1.68", "Se -4.89 -0.98 -1.68", "Mo -3.22 -0.32 0.00"], "landing_from_above": ["Nb 0.00 0.01 0.70", "Mo 2.90 -0.23 0.00", "Se 4.73 -0.86 1.61", "Se 4.76 -0.92 -1.65", "Se -1.99 1.14 1.96", "Se -3.00 1.73 -1.57", "Mo -1.25 2.62 0.00", "Se -1.62 4.53 1.61", "Se -1.59 4.58 -1.65", "Mo 1.25 2.62 0.00", "Se 1.99 1.14 1.96", "Se 3.00 1.73 -1.57", "Se 1.62 4.52 1.61", "Se 1.59 4.58 -1.65", "Mo -1.63 -2.38 -0.02", "Se 0.00 -2.29 1.95", "Se 0.00 -3.46 -1.60", "Mo 1.63 -2.38 -0.02", "Se 3.10 -3.67 1.60", "Se 3.18 -3.67 -1.64", "Se -3.10 -3.67 1.60", "Se -3.18 -3.67 -1.64", "Se -4.73 -0.86 1.61", "Se -4.76 -0.92 -1.65", "Mo -2.90 -0.23 0.00"], "top_of_the_path": ["Nb 0.02 0.03 -0.05", "Mo 3.13 -0.19 0.08", "Se 4.89 -0.99 1.69", "Se 4.85 -0.95 -1.63", "Se -3.00 1.67 1.68", "Se -3.01 1.66 -1.65", "Mo -1.36 2.59 0.00", "Se -1.58 4.54 1.64", "Se -1.58 4.54 -1.62", "Mo 1.39 2.61 0.03", "Se 3.03 1.72 1.72", "Se 3.02 1.67 -1.63", "Se 1.59 4.56 1.65", "Se 1.60 4.54 -1.62", "Mo -1.80 -2.30 -0.07", "Se 0.00 -3.15 1.49", "Se -0.01 -1.64 -1.92", "Mo 1.74 -2.25 -0.08", "Se 3.17 -3.66 1.58", "Se 3.14 -3.68 -1.65", "Se -3.18 -3.67 1.62", "Se -3.16 -3.69 -1.67", "Se -4.91 -0.99 1.68", "Se -4.89 -0.98 -1.67", "Mo -3.19 -0.25 0.03"]}, "run_times": ["relaxation with r²SCAN+rVV10 in our DFT code (3 atoms): 7 s on 8 vCPUs (AMD EPYC).", "starting structures, relaxed by the learned potential PET-MAD-S 1.6 (74 atoms): 54 s on 4 vCPUs (AMD EPYC).", "r²SCAN+rVV10 relaxations in our DFT code, with searches for lower electronic states, 24 runs (74 to 75 atoms): 817 to 3,885 s each on 16 vCPUs (AMD EPYC, AMD EPYC 9755, Intel Xeon).", "a search for resting places and paths, by the learned potential PET-MAD-S 1.6 (75 atoms): 144 s on 8 vCPUs (AMD EPYC).", "r²SCAN+rVV10 climbing elastic band in our DFT code, with a search for lower electronic states at its top, 2 runs (75 atoms): 8,319 to 9,773 s each on 16 vCPUs (Intel Xeon).", "single points in our DFT code, with searches for lower electronic states, by r²SCAN+rVV10, rev-vdW-DF2, RPBE, 5 runs (1 to 75 atoms): 61 to 3,426 s each on 16 vCPUs (AMD EPYC, AMD EPYC 9755, Intel Xeon 6975P-C).", "HSE06+rVV10 single point in our DFT code, started from r²SCAN+rVV10's, with searches for lower electronic states, 3 runs (74 to 75 atoms): 75 to 257 s each on one H100.", "single points in our DFT code, with searches for lower electronic states, by r²SCAN+rVV10 (74 atoms): 1,280 s on 16 vCPUs (AMD EPYC 9755).", "HSE06+rVV10 single point in our DFT code, started from r²SCAN+rVV10's, with searches for lower electronic states (1 atoms): 25 s on one H200.", "r²SCAN+rVV10 relaxation of the solid metal in our DFT code (1 atoms): 9 s on 8 vCPUs (AMD EPYC)."]}